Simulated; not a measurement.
{"formula": "CuAu2F8", "space_group": "P2_1/c", "property": "band gap and magnetic moments under pressure", "method": {"name": "r²SCAN, from cells of slightly less and more volume with the shape and atoms relaxed, at 0 K", "program": "dft", "known_error": "In our tests of r²SCAN on nine mostly stiff crystals without moments, the gap's dE/d ln V was on average 1.0 eV from the measured one and its dE/dP 7 meV per GPa, though a soft crystal's error per GPa can be many times that, and those tests say nothing of a magnet's slopes."}, "notes": ["The slopes leave out spin–orbit coupling, which can change them.", "The remaining notes are on the crystal's structure and ground state.", "r²SCAN can choose the wrong magnetic order, or give one to a crystal that really has none."], "caution": "Some of these results are doubtful; see the notes after them.", "structure": {"cell": {"a": 5.31, "b": 10.902, "c": 7.626, "beta": 136.75}, "sites": [["Cu", "2a", 0, 0, 0], ["Au", "4e", 0.2328, 0.1828, 0.7615], ["F", "4e", 0.082, 0.0273, 0.7944], ["F", "4e", 0.0829, 0.726, 0.2478], ["F", "4e", 0.3722, 0.1626, 0.2281], ["F", "4e", 0.4506, 0.5909, 0.7426]], "relaxed_in": "r²SCAN", "starting_structure": "a guess, made by putting other elements into another crystal's structure, and relaxing or resizing it with learned potentials"}, "values": {"gap_slope_with_pressure_meV_per_GPa": -12.7, "gap_slope_with_log_volume_eV": 0.31, "least_direct_gap_slope_with_log_volume_eV": 0.42, "log_moment_slope_with_log_volume": 0.01, "hydrostatic_bulk_modulus_GPa": 24.2}, "ground_state": {"method": "r²SCAN", "program": "dft", "energy_above_hull_meV_per_atom": 0, "band_gap_eV": 1.01, "band_gap_with_spin_orbit_eV": 1.02, "magnetic_order": "ferromagnetic"}, "notes_on_the_results": {"notes": ["With 2% less and more volume (steps of 0.02 in ln V), and the shape and atoms relaxed, in the same magnetic order, the pressure changes by +0.53 and −0.44 GPa, which is a bulk modulus of 24.2 GPa. Each 1% of volume changes a by 0.13%, b by 0.15% and c by 0.68%, and the angles too.", "The r²SCAN gap changes by −6 meV when squeezed and by +6 meV when stretched, so dE/d ln V is 0.31 eV and dE/dP is −12.7 meV per GPa.", "The least direct gap changes by −9 meV when squeezed and by +8 meV when stretched, so its dE/d ln V is 0.42 eV and its dE/dP is −17.4 meV per GPa.", "The integral of the spin density's size, which is 0.10 μB per atom, changes by −0.02% when squeezed and by +0.03% when stretched, so d ln m/d ln V is 0.01. The net moment doesn't change.", "A slope of under 1 eV in the volume is within the method's error, so even its sign is unsure.", "The remaining notes are on the crystal's structure and ground state.", "Without a U, the gap in r²SCAN of a compound with moments on an open d shell can be several times too narrow."]}, "run_times": {"this_property": ["r²SCAN relaxation in a fixed cell, 9 runs (22 atoms, 128 k-points, spin-polarised): from 32 s (2 steps) to 74 s (4 steps) on 16 vCPUs (AMD EPYC), summing to 8.1 min.", "r²SCAN single point with band energies, 3 runs (22 atoms, 128 k-points, bands at 29 k-points, spin-polarised): 21 to 25 s each on 16 vCPUs (AMD EPYC), summing to 71 s.", "Together these used 2.5 vCPU-hours."]}}